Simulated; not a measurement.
{"formula": "C2H2N4O12", "space_group": "P2_1/c", "property": "band gap", "method": {"name": "HSE06, without phonons or spin–orbit coupling, but for the values that name the coupling", "program": "dft", "known_error": "In our tests on crystals of molecules or rare-gas atoms, HSE06's gap was 2 to 4.6 eV narrower than our G₀W₀'s and 3.8 narrower than one measured band gap, though 0.3 above one edge of absorption."}, "notes": ["Coordinates of k are in the reciprocal axes of the conventional cell."], "structure": {"cell": {"a": 7.492, "b": 7.23, "c": 8.07, "beta": 97.43}, "sites": [["C", "4e", 0.0949, 0.0273, 0.0402], ["H", "4e", 0.1925, 0.0196, 0.9511], ["N", "4e", 0.2013, 0.1543, 0.5436], ["N", "4e", 0.326, 0.6192, 0.7306], ["O", "4e", 0.0834, 0.2081, 0.1043], ["O", "4e", 0.1325, 0.5957, 0.674], ["O", "4e", 0.1902, 0.0101, 0.6136], ["O", "4e", 0.288, 0.199, 0.4358], ["O", "4e", 0.3503, 0.7197, 0.848], ["O", "4e", 0.4274, 0.5358, 0.6558]], "relaxed_in": "r²SCAN+rVV10", "starting_structure": "a measured one from the Crystallography Open Database"}, "values": {"band_gap_eV": 5.89, "gap_type": "direct", "valence_top_at": "zone-boundary point k = (0.5, 0, 0)", "conduction_bottom_at": "zone-boundary point k = (0.5, 0, 0)", "least_direct_gap_eV": 5.89, "band_gap_with_spin_orbit_eV": 5.89}, "ground_state": {"method": "r²SCAN+rVV10", "program": "dft", "energy_above_hull_meV_per_atom": 375, "band_gap_eV": 4.47, "magnetic_order": "none"}, "notes_on_the_results": {"notes": ["Spin–orbit coupling doesn't change the gap in r²SCAN on this structure, and so is taken not to change HSE06's.", "The remaining notes are on the crystal's structure and ground state.", "Its volume ends 5% smaller than in the measured structure from which it began. The calculation leaves out thermal and zero-point expansion."]}, "run_times": {"this_property": ["HSE06 single point with band energies (40 atoms, 18 k-points, bands at 6 k-points): 34 s on 16 vCPUs (AMD EPYC).", "r²SCAN single point (40 atoms, 24 k-points): 25 s on 4 vCPUs (Intel Xeon).", "r²SCAN single point (40 atoms, 90 k-points): 9 s on 16 vCPUs (AMD EPYC).", "r²SCAN single point with band energies, 3 runs (40 atoms, 24 k-points): from 5 s (bands at 16 k-points) to 15 s (bands at 74 k-points) on 16 vCPUs (AMD EPYC), summing to 28 s.", "r²SCAN+SOC single point with band energies (40 atoms, 24 k-points, with a search for the band edges over many further k-points): 17 s on 16 vCPUs (AMD EPYC).", "Together these used 25 vCPU-minutes.", "Of these, the runs added for a study of the band edges with spin–orbit coupling (methods run: r²SCAN, r²SCAN+SOC) used 16 vCPU-minutes.", "A calculation may also rest on runs that weren't added for it."]}}